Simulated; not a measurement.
{"material": "amorphous SiO₂/largely crystalline HfO₂ with an oxide layer of 50% Ag and 50% Tl", "family": "dipole layers between amorphous silica and largely crystalline hafnia", "design": {"dopant": "Ag", "codopant": "Tl", "share": 50}, "added_cations_1e14_per_cm2": {"Ag": 3.63, "Tl": 3.63}, "method": "Learned potentials made this structure. NEP89 quenched the two films, and PET-MAD relaxed them, and then, with every mass set to 25 u, melted the middle of the stack at 5000 K, held it at 3200 K for 4.5 ps, cooled it to 1400 K in 9 ps and then to 100 K, and relaxed it. r²SCAN at 500 eV (PAW, Γ point, dipole correction) then relaxed it for up to 12 steps, towards 0.12 eV/Å. Atoms tagged 0 stayed where the potentials put them, and those tagged 2 moved as one body. The undoped stacks' and crystalline oxides' values were calculated beforehand in the DFT code, with the same PAW files. A threshold shift is the vacuum step of a blank, which is the same stack with a layer of HfO₂, less this stack's.", "check_against_measurements": "This method missed its check: for six elements, differences between mean shifts were 0.32 V off, where 0.25 was allowed and predicting no change gives 0.44. That supports a large change's direction, and not its size. The other quantities are unchecked. No measured shift was compared for Ag. No measured shift was compared for Tl.", "limits": "There is no silicon channel, gate metal or fixed charge, and the layer was put at the interface by hand. The potentials have no explicit long-range electrostatics. PET-MAD's energies favour large dipoles more than r²SCAN's do, so it probably exaggerates differences between layers. The slab's free faces can set its gap. The melt's height is fixed by an assumed volume for each oxide, which the added thickness mostly repeats.", "note": "This is one small glass. Its step scatters from glass to glass by 0.6 to 1.2 V, depending on the layer, so only the mean of many is a prediction. A state's shares are as the DFT code divides it among the atoms, and another division would give other shares.", "zero_of_the_shifts": "The blank only adds HfO₂ to HfO₂, which should shift nothing, yet its vacuum step lies 0.26 ± 0.05 V from that of the stack with no layer, for an unknown cause. So the zero of these shifts is unsure by about that much, and those from the blank were mostly more negative than the measured ones.", "threshold_shift_of_all_cells_V": {"mean": -0.949, "standard_error": 0.081, "cells": 123, "mean_from_the_stack_with_no_layer": -0.672}, "r2SCAN": {"vacuum_step_hafnia_less_silica_eV": -0.649, "slab_gap_eV": 2.552, "highest_filled_state_shares": {"O": 0.46, "Si": 0.01, "Hf": 0.02, "Tl": 0.02, "Ag": 0.49}, "lowest_empty_state_shares": {"O": 0.29, "Si": 0.01, "Hf": 0.04, "Tl": 0.38, "Ag": 0.29}, "threshold_shift_V": -0.35, "largest_force_left_eV_per_angstrom": 0.044, "dopants": {"Ag": {"effective_coordination_number": 2.85, "oxygen_bond_angstrom": 2.236, "share_of_its_oxygens_on_Si": 0.2, "share_of_its_oxygens_on_Hf": 0.9}, "Tl": {"effective_coordination_number": 2.92, "oxygen_bond_angstrom": 2.601, "share_of_its_oxygens_on_Si": 0.36, "share_of_its_oxygens_on_Hf": 0.79}}, "Si_O_Si_bridges": 46, "oxygens_on_one_Si": 4, "O_O_bonds": 0}, "structure_from_the_learned_potentials": {"cell_angstrom": [10.5, 10.5, 29.0], "elements": "O O Si Si Si Si O Si O O O Si O O O O O O O O Si Si Si Si O O O O O O O Si O O O O O O Si O Si O O O Si Si Si Si O O Si Si Si O O O Si O O O O O O Si Si Si O O O O O O Hf O O O Hf O Hf O O Hf Hf O Hf O O O O Hf O Hf Hf O O O O O O O O O O O O O O O O Hf O O Hf Hf O Hf O O O O Hf Hf Hf O Hf Hf Hf Hf O O O O O O Hf O O O O Hf Hf O O Hf Tl O Ag Ag Ag Tl Ag Tl Tl O O O", "tags": "010000111110011101010010010000100010011011011011111011111011000100110000112111222221222122211122112221212111111212222112121212211211222112112121111111111111", "positions_angstrom": [[1.488, 1.186, 7.063], [3.525, 1.465, 9.945], [5.208, 3.607, 6.407], [2.001, 6.512, 8.628], [0.108, 1.765, 7.757], [2.524, 10.424, 6.837], [9.472, 2.367, 11.254], [6.827, 0.707, 12.333], [3.208, 3.262, 11.774], [3.528, 0.618, 12.407], [6.257, 2.195, 12.132], [10.142, 4.735, 8.057], [2.964, 9.984, 8.356], [8.155, 8.353, 10.991], [4.662, 9.66, 10.397], [9.118, 6.578, 12.604], [0.076, 7.246, 5.263], [7.175, 7.926, 13.623], [6.92, 10.474, 6.275], [5.734, 10.038, 12.734], [5.449, 0.636, 6.609], [6.545, 5.991, 6.548], [4.041, 4.656, 11.6], [3.738, 6.014, 6.272], [5.057, 3.62, 8.023], [6.612, 3.822, 10.056], [7.717, 6.801, 5.793], [5.443, 2.107, 5.93], [2.614, 6.814, 5.439], [1.752, 9.341, 5.905], [2.346, 7.179, 10.067], [5.653, 4.68, 9.086], [9.348, 0.839, 7.248], [1.266, 7.563, 7.632], [7.386, 0.308, 10.863], [9.539, 5.99, 7.237], [3.376, 6.123, 7.857], [3.447, 8.438, 12.284], [9.428, 3.999, 11.063], [9.103, 8.836, 6.378], [4.323, 9.762, 11.985], [0.487, 1.864, 9.284], [10.342, 3.314, 7.277], [9.28, 9.186, 13.36], [6.645, 3.691, 11.666], [9.23, 7.217, 6.192], [2.872, 1.719, 11.406], [8.458, 8.037, 12.594], [4.421, 5.099, 10.078], [9.317, 4.418, 9.481], [10.481, 1.257, 10.671], [4.172, 0.146, 9.234], [2.53, 7.216, 11.681], [8.108, 4.245, 12.02], [0.172, 4.732, 11.814], [1.082, 7.248, 12.361], [0.11, 6.019, 12.861], [7.96, 9.428, 8.472], [1.311, 1.3, 11.583], [9.814, 10.324, 10.324], [6.523, 4.466, 5.981], [3.907, 4.44, 5.844], [3.986, 0.092, 6.09], [8.305, 9.694, 10.094], [1.427, 7.761, 6.015], [8.323, 10.082, 7.046], [5.471, 4.56, 12.375], [3.204, 5.852, 12.24], [5.176, 6.732, 6.082], [1.083, 5.178, 8.668], [6.45, 5.825, 8.199], [5.37, 0.556, 8.229], [7.398, 1.603, 19.621], [5.746, 6.028, 20.058], [7.497, 4.215, 21.914], [2.212, 8.078, 19.693], [5.78, 9.747, 17.942], [9.311, 5.54, 20.041], [7.498, 7.996, 23.293], [0.502, 6.749, 21.712], [3.997, 4.22, 21.924], [5.748, 5.331, 22.198], [3.996, 7.998, 23.299], [8.968, 9.347, 16.248], [5.748, 0.087, 22.206], [0.498, 4.22, 21.924], [9.247, 1.45, 23.686], [5.715, 2.648, 19.165], [2.246, 1.454, 23.694], [3.997, 2.75, 23.317], [5.748, 1.452, 23.684], [0.492, 6.944, 19.56], [7.626, 6.782, 19.565], [2.566, 2.86, 19.526], [2.248, 9.147, 23.73], [2.247, 3.899, 23.737], [3.952, 0.445, 17.936], [9.273, 8.072, 19.814], [9.244, 3.895, 23.735], [0.5, 9.474, 21.914], [3.99, 1.501, 21.731], [7.669, 0.76, 13.727], [2.246, 6.704, 23.677], [2.374, 9.012, 16.275], [7.496, 1.497, 21.728], [0.494, 3.03, 18.162], [2.709, 3.444, 16.458], [7.223, 8.416, 18.455], [0.518, 5.581, 17.98], [7.644, 9.486, 14.823], [7.538, 0.469, 18.006], [3.985, 6.75, 21.713], [9.218, 9.5, 18.309], [0.499, 7.997, 23.298], [5.75, 9.143, 23.725], [2.248, 0.093, 22.211], [7.498, 9.47, 21.907], [4.349, 8.376, 18.374], [0.509, 0.256, 18.072], [3.996, 9.474, 21.914], [2.223, 9.475, 18.183], [0.497, 2.75, 23.318], [4.05, 1.55, 19.62], [9.249, 6.7, 23.666], [0.53, 1.608, 19.548], [9.247, 5.33, 22.198], [2.247, 5.337, 22.202], [3.866, 6.798, 19.56], [5.73, 0.197, 20.056], [5.75, 3.896, 23.736], [0.398, 8.271, 17.957], [2.231, 0.35, 20.041], [5.746, 6.703, 23.664], [0.499, 1.502, 21.731], [7.497, 2.748, 23.314], [2.193, 5.554, 20.065], [9.28, 0.35, 20.032], [9.246, 9.14, 23.724], [3.722, 5.648, 17.934], [9.361, 4.314, 18.158], [9.249, 0.087, 22.207], [6.0, 9.554, 15.983], [7.496, 6.743, 21.71], [2.183, 4.284, 18.149], [4.243, 1.953, 15.618], [7.736, 5.584, 17.946], [0.653, 7.227, 15.908], [5.684, 4.516, 17.942], [8.428, 2.278, 14.989], [4.048, 7.383, 15.659], [0.751, 3.7, 15.465], [0.711, 10.355, 14.935], [7.603, 5.567, 15.265], [8.987, 3.749, 16.285], [0.364, 5.657, 14.384], [8.886, 2.878, 19.474]]}, "structure_after_r2SCAN": {"cell_angstrom": [10.5, 10.5, 29.0], "elements": "O O Si Si Si Si O Si O O O Si O O O O O O O O Si Si Si Si O O O O O O O Si O O O O O O Si O Si O O O Si Si Si Si O O Si Si Si O O O Si O O O O O O Si Si Si O O O O O O Hf O O O Hf O Hf O O Hf Hf O Hf O O O O Hf O Hf Hf O O O O O O O O O O O O O O O O Hf O O Hf Hf O Hf O O O O Hf Hf Hf O Hf Hf Hf Hf O O O O O O Hf O O O O Hf Hf O O Hf Tl O Ag Ag Ag Tl Ag Tl Tl O O O", "tags": "010000111110011101010010010000100010011011011011111011111011000100110000112111222221222122211122112221212111111212222112121212211211222112112121111111111111", "positions_angstrom": [[1.488, 1.186, 7.063], [3.536, 1.466, 9.943], [5.208, 3.607, 6.407], [2.001, 6.512, 8.628], [0.108, 1.765, 7.757], [2.524, 10.424, 6.837], [9.454, 2.27, 11.209], [6.855, 0.608, 12.283], [3.197, 3.252, 11.765], [3.564, 0.613, 12.399], [6.28, 2.102, 12.103], [10.142, 4.735, 8.057], [2.964, 9.984, 8.356], [8.149, 8.226, 10.823], [4.641, 9.64, 10.382], [9.168, 6.422, 12.331], [0.076, 7.246, 5.263], [7.258, 7.756, 13.457], [6.92, 10.474, 6.275], [5.75, 9.961, 12.694], [5.449, 0.636, 6.609], [6.545, 5.991, 6.548], [4.069, 4.622, 11.603], [3.738, 6.014, 6.272], [5.057, 3.62, 8.023], [6.606, 3.786, 10.037], [7.717, 6.801, 5.793], [5.443, 2.107, 5.93], [2.614, 6.814, 5.439], [1.752, 9.341, 5.905], [2.382, 7.168, 10.055], [5.653, 4.68, 9.086], [9.348, 0.839, 7.248], [1.266, 7.563, 7.632], [7.397, 0.226, 10.811], [9.539, 5.99, 7.237], [3.376, 6.123, 7.857], [3.422, 8.434, 12.273], [9.438, 3.903, 11.029], [9.103, 8.836, 6.378], [4.325, 9.739, 11.973], [0.491, 1.832, 9.279], [10.342, 3.314, 7.277], [9.361, 9.022, 13.109], [6.658, 3.602, 11.643], [9.23, 7.217, 6.192], [2.883, 1.704, 11.406], [8.501, 7.875, 12.397], [4.433, 5.09, 10.083], [9.309, 4.381, 9.463], [10.497, 1.182, 10.653], [4.172, 0.146, 9.234], [2.56, 7.182, 11.671], [8.125, 4.134, 12.0], [0.236, 4.572, 11.746], [1.1, 7.143, 12.304], [0.134, 5.895, 12.741], [7.96, 9.428, 8.472], [1.329, 1.251, 11.561], [9.848, 10.246, 10.294], [6.523, 4.466, 5.981], [3.907, 4.44, 5.844], [3.986, 0.092, 6.09], [8.333, 9.633, 10.063], [1.427, 7.761, 6.015], [8.323, 10.082, 7.046], [5.495, 4.473, 12.368], [3.272, 5.845, 12.243], [5.176, 6.732, 6.082], [1.083, 5.178, 8.668], [6.45, 5.825, 8.199], [5.37, 0.556, 8.229], [7.662, 1.343, 19.291], [5.996, 5.7, 19.708], [7.755, 3.914, 21.572], [2.49, 7.771, 19.419], [6.013, 9.48, 17.674], [9.574, 5.244, 19.705], [7.756, 7.695, 22.951], [0.76, 6.449, 21.37], [4.256, 3.92, 21.582], [6.006, 5.031, 21.855], [4.254, 7.698, 22.957], [9.237, 9.042, 16.003], [6.006, -0.213, 21.864], [0.756, 3.919, 21.581], [9.505, 1.15, 23.344], [5.978, 2.406, 18.882], [2.505, 1.154, 23.351], [4.255, 2.45, 22.975], [6.006, 1.152, 23.341], [0.757, 6.661, 19.241], [7.868, 6.487, 19.242], [2.819, 2.578, 19.135], [2.506, 8.847, 23.388], [2.506, 3.599, 23.394], [4.225, 0.204, 17.619], [9.515, 7.762, 19.504], [9.502, 3.595, 23.393], [0.758, 9.173, 21.571], [4.248, 1.201, 21.388], [7.787, 0.598, 13.602], [2.504, 6.404, 23.335], [2.57, 8.865, 15.969], [7.754, 1.197, 21.386], [0.749, 2.779, 17.806], [2.918, 3.185, 16.061], [7.445, 8.144, 18.194], [0.785, 5.335, 17.633], [7.879, 9.295, 14.64], [7.776, 0.208, 17.677], [4.244, 6.449, 21.371], [9.463, 9.209, 18.04], [0.758, 7.697, 22.956], [6.008, 8.842, 23.383], [2.506, -0.208, 21.869], [7.756, 9.169, 21.565], [4.557, 8.108, 18.056], [0.758, 0.028, 17.725], [4.254, 9.174, 21.571], [2.502, 9.201, 17.944], [0.755, 2.45, 22.976], [4.312, 1.303, 19.298], [9.507, 6.4, 23.323], [0.768, 1.36, 19.191], [9.506, 5.03, 21.855], [2.505, 5.037, 21.86], [4.129, 6.483, 19.218], [5.987, -0.072, 19.721], [6.009, 3.596, 23.394], [0.692, 8.06, 17.739], [2.491, 0.064, 19.694], [6.004, 6.402, 23.322], [0.757, 1.202, 21.389], [7.756, 2.448, 22.972], [2.461, 5.248, 19.711], [9.53, 0.066, 19.7], [9.504, 8.84, 23.381], [4.005, 5.345, 17.582], [9.635, 4.071, 17.831], [9.507, -0.214, 21.864], [6.194, 9.268, 15.725], [7.754, 6.443, 21.367], [2.427, 4.027, 17.776], [4.799, 2.033, 15.509], [7.983, 5.313, 17.625], [1.135, 7.179, 15.472], [5.958, 4.187, 17.485], [8.711, 2.066, 14.748], [4.347, 7.264, 15.293], [0.984, 3.452, 15.021], [0.959, 10.451, 14.984], [7.768, 5.319, 14.996], [9.271, 3.57, 15.949], [0.31, 5.541, 14.275], [9.175, 2.582, 19.118]]}, "run_times": ["melt and quench of 2 cells with the learned potential PET-MAD, 64 runs (156 atoms): 1,989 to 6,281 s each on 4 vCPUs (AMD EPYC, Intel Xeon).", "r²SCAN relaxation, 124 runs (156 atoms): 122 to 889 s each on 16 vCPUs (AMD EPYC, Intel Xeon).", "HSE06 single point, 4 runs (156 atoms): 450 to 810 s each on 16 vCPUs (AMD EPYC, Intel Xeon)."]}